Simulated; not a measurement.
{"formula": "Ac6PuO12", "space_group": "R-3", "property": "magnetic ground state among collinear orders", "method": {"name": "r²SCAN+U (U = 1 eV on Pu)", "program": "dft", "known_error": "Our tests don't give its error for the magnetic order of a compound of Np or Pu, and it can choose the wrong order, or give one to a crystal that really has none."}, "notes": ["The moments are spins alone, and a site's is that within a sphere whose radius is about 0.4 of its atom's shortest bond.", "A label such as O2 counts that element's sites, in the structure's order.", "The values with spin–orbit coupling rest on a further run, with no atom moved and the spins started along c. All the others leave it out. A small change in an actinide's spin doesn't show that the coupling matters little.", "The moments on plutonium are the spins alone, without the orbital moment, which opposes the spin and is usually as large or larger. The real moments on plutonium, and their order, may be quite different, or they may vanish."], "caution": "Some of these results are doubtful; see the notes after them.", "structure": {"cell": {"a": 10.787, "c": 10.315}, "sites": [["Ac", "18f", 0.0462, 0.2537, 0.6488], ["Pu", "3a", 0, 0, 0], ["O", "18f", 0.038, 0.2275, 0.4048], ["O", "18f", 0.0412, 0.1836, 0.8955]], "relaxed_in": "r²SCAN+U (U = 1 eV on Pu)", "starting_structure": "a calculated one from the Alexandria database"}, "values": {"magnetic_order": "ferromagnetic", "kind_of_order_is_decided_in_this_method": false, "net_moment_μB_per_formula_unit": 2.0, "magnetisation_T": 0.067, "site_moments_μB": {"Pu": 2.22, "O2": -0.09}, "with_spin_orbit": {"sizes_of_spin_moments_μB": {"Pu": 2.02}, "net_spin_moment_μB_per_formula_unit": 1.88}, "without_it_on_the_same_k_points": {"sizes_of_spin_moments_μB": {"Pu": 2.22}, "net_spin_moment_μB_per_formula_unit": 2.0}, "list_of_orders": [{"order": "spins opposed in all of the Pu–Pu pairs at 7.11 Å", "energy_meV_per_magnetic_atom": -0.1}, {"order": "spins opposed in 2/3 of the Pu–Pu pairs at 7.11 Å", "energy_meV_per_magnetic_atom": -0.1}, {"order": "parallel spins", "energy_meV_per_magnetic_atom": 0}, {"order": "spins opposed in 1/3 of the Pu–Pu pairs at 7.11 Å", "energy_meV_per_magnetic_atom": 0.0}]}, "ground_state": {"method": "r²SCAN+U", "program": "dft", "energy_above_hull_meV_per_atom": 0}, "notes_on_the_results": {"notes": ["By their coarse meshes of k-points, the list's energies can be several meV off.", "The magnetic order is undecided, since the lowest states are too close to rank with confidence. One of them has opposed spins and no net moment, and the values are for another. The spins lie 7.1 Å or more apart and hardly couple, so they would be paramagnetic at all but the lowest temperatures.", "No state is clearly lower than this one, of those found from five collinear starts. The list's distances and energies, per Pu, are from rougher runs with fewer k-points, on the structure relaxed from parallel spins. With the full k-points, and relaxed only where that promised a gain, the best other state lies 0.1 meV per Pu lower. That is so slight that parallel spins are shown by convention. The gap depends on the order: in r²SCAN+U and on the same k-points, another state, with opposed spins and no net moment, has a gap that is 0.09 eV wider. The list leaves out the state without moments, which lies at +578.", "An order of the f orbitals shifts atoms by up to 0.02 Å, which is averaged out in the structure that is given.", "The electrons with a U may settle in several states, and this is the lowest that a search found in this cell. The orbitals with a U have less symmetry than the starting structure, and the atoms were free to follow. A run that starts from free atoms' orbitals, with high parallel spins, ends instead in a metal. That lies 20 meV per atom above the lowest state that a search of the orbitals finds, with both on a starting guess that a learned potential had relaxed and DFT hadn't."]}}